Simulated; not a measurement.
{"formula": "Zr2IrAu", "space_group": "P4/mmm", "property": "orbital make-up of the electronic states", "method": {"name": "r²SCAN, with Löwdin's projections of the states", "program": "our DFT code", "known_error": "In our tests on 61 crystals, our DFT code and VASP agreed within 0.05 eV on a centre and 1 point on a share nine times in ten, but another choice of orbitals often changes a share by 10 to 60% of itself, and typically moves a centre by 0.1 eV, or by 0.3 for an early metal's d and 0.7 for a metal's p."}, "notes": ["Our DFT code projects the states on free atoms' orbitals, made orthogonal by Löwdin's method, and our own script averages over energy, so counts and shares are approximate.", "A shell's centre is the mean energy of the middle 80% of its filled states, over all its element's atoms, and its marks are the means around their 10% and 90% points. Its count includes its share of the bonds, so a formally empty shell has one too.", "Energies are from the Fermi level, and states are counted down to −12 eV, or −17 for Zr 4d. A shell may have gaps between its marks, so its centre is a mean and needn't be a level. Weight in a distant band can pull a mark far out, and the centre too.", "Densities of states are of both spins, and are converged to about 5%, except beside narrow peaks and in dips. Those at the Fermi level are averaged over about 0.1 eV, so beside a steep edge they take in its tail.", "The rest of the states lies in shells that aren't named, such as most elements' outer s, or in no orbital, as between the atoms. Most metals' empty p shells aren't projected on, so their neighbours' counts and shares take in part of that weight.", "These states are calculated without spin–orbit coupling, which would split Au 5d and Ir 5d.", "The remaining notes are on the crystal's structure and ground state.", "The crystal lies 101 meV per atom above another structure of this formula, one from Alexandria in space group Amm2."], "caution": "The crystal's structure or ground state is in some doubt; see the notes after the results.", "values": {"filled_shells": {"Zr 4d": {"electrons_per_atom": 3.1, "centre_eV": -2.64, "lower_mark_eV": -5.7, "upper_mark_eV": -0.3}, "Ir 5d": {"electrons_per_atom": 7.9, "centre_eV": -3.49, "lower_mark_eV": -4.9, "upper_mark_eV": -1.9}, "Au 5d": {"electrons_per_atom": 9.6, "centre_eV": -5.21, "lower_mark_eV": -6.1, "upper_mark_eV": -3.7}}, "states_at_the_fermi_level_per_eV_per_atom": 0.84, "mean_states_per_eV_per_atom_in_ranges_from_the_fermi_level": {"−1.5 to 0 eV": 0.62, "−0.3 to 0 eV": 0.79, "0 to 0.3 eV": 0.9, "0 to 1.5 eV": 0.87}, "shares_at_the_fermi_level_percent": {"Zr 4d": 69, "Ir 5d": 15, "Au 5d": 4, "the rest": 13}, "states_at_the_fermi_level_per_eV_per_atom_of_its_element": {"Zr 4d": 1.15, "Ir 5d": 0.5, "Au 5d": 0.12}}, "structure": {"cell": {"a": 3.098, "c": 7.759}, "sites": [["Zr", "2g", 0, 0, 0.2334], ["Ir", "1c", 0.5, 0.5, 0], ["Au", "1d", 0.5, 0.5, 0.5]], "relaxed_in": "r²SCAN", "starting_structure": "a calculated one from the Alexandria database"}, "ground_state": {"method": "r²SCAN", "program": "our DFT code", "energy_above_hull_meV_per_atom": 101, "magnetic_order": "ferromagnetic", "kind_of_order_is_decided_in_this_method": false}, "notes_on_the_results": {"notes": ["Within 1.5 eV of the Fermi level the density of states, per eV and atom and averaged over about 0.1 eV, is highest (1.13) at +0.40 eV. Within 1.5 eV of the Fermi level it is lowest (0.37) at −1.45 eV.", "The remaining notes are on the crystal's structure and ground state.", "The crystal's relaxation began in space group Pmmm with 4 atoms in the primitive cell, and ended within 0.03 Å of the higher symmetry of space group P4/mmm.", "The magnetic order is undecided, since the lowest states are too close to rank with confidence. DFT often gives a metal weak moments that the real one lacks, so this one's may not be real."]}, "run_times": {"this_property": ["Our DFT code, r²SCAN single point with density of states, 3 runs (4 atoms, 3,969-point k-mesh for the density of states, spin-polarised): from 39 s (605 k-points) to 96 s (2,023 k-points) on 16 vCPUs (Intel Xeon), summing to 3.0 min."]}}